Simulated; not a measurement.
{"formula": "Ce3Ni6Si2", "space_group": "Im-3m", "property": "plasma frequency and Fermi velocity", "method": {"name": "r²SCAN", "program": "The DFT code and BoltzTraP2 26.3.1", "known_error": "In our tests on 28 metals, its plasma frequencies missed the measured ones by 13% in the median and were mostly too high, most of all in the magnets Fe and FeSn, at 1.7 and 2.6 times the measured."}, "notes": ["BoltzTraP2 interpolated the bands from 165 irreducible k-points. The sums over the Fermi surface are at 300 K, without spin–orbit coupling. The plasma frequency is Drude's, unscreened. All electrons are taken to have one mean free path λ, which isn't calculated. Correlations that make electrons heavier are left out.", "These are the figures of the magnetic order that is given, and can change much with that order.", "Where Ce's 4f states lie at the Fermi level, their correlation can make the real velocity and plasma frequency far lower.", "The remaining notes are on the crystal's structure and ground state.", "r²SCAN leaves the 4f electron of trivalent Ce at the Fermi level, which can make an insulator a metal. A partly filled 4f shell has several states in r²SCAN, and a calculation can end in one that is up to 0.1 eV per atom above the lowest.", "r²SCAN can give a metal moments that are too large, or that the real one lacks, and can choose the wrong order."], "values": {"plasma_frequency_eV": 1.28, "rms_fermi_velocity_1e5_m_per_s": 0.99, "resistivity_times_mean_free_path_1e-16_ohm_m2": 33.5, "spin_polarisation_of_current_percent": 80}, "structure": {"cell": {"a": 8.77}, "sites": [["Ce", "12e", 0.2821, 0, 0], ["Ni", "24h", 0, 0.3361, 0.3361], ["Si", "8c", 0.25, 0.25, 0.25]], "relaxed_in": "r²SCAN", "starting_structure": "a measured one from the Crystallography Open Database"}, "ground_state": {"method": "r²SCAN", "program": "dft", "energy_above_hull_meV_per_atom": 26, "magnetic_order": "ferromagnetic"}, "notes_on_the_results": {"notes": ["The mean plasma frequency is 1.22 eV for the majority spin and 0.41 eV for the minority spin, which add in squares. In these sums the two spins have 0.96 and 0.02 states per eV and atom, with root-mean-square velocities of 0.95 and 2.10 × 10⁵ m/s. With one relaxation time, the current's spin polarisation is 80%, in favour of the majority spin."]}, "run_times": {"this_property": ["r²SCAN single point with band energies, 10 runs (22 atoms, 7×7×7 k-mesh, spin-polarised): from 30 s (bands at 16 k-points) to 94 s (bands at 160 k-points) on 16 vCPUs (AMD EPYC), summing to 12 min.", "BoltzTraP2, band interpolation and Boltzmann transport, 4 runs (22 atoms): from 11 s (37 bands, 16 irreducible k-points) to 14 s (37 bands, 72 irreducible k-points) on 4 vCPUs (AMD EPYC), summing to 50 s.", "Together these used 3.2 vCPU-hours."]}}